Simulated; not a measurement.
{"formula": "Ni3TiTe4", "space_group": "P-43m", "property": "magnetic ground state among collinear orders", "method": {"name": "r²SCAN", "program": "dft", "known_error": "On metals of V to Ni other than oxides and halides in our tests, it told rightly whether a magnet has a net moment or is an antiferromagnet in 82 of 96, made strong magnets' net moments 14% too large on average, and gave moments to 13 of 22 that have no magnetic order. Its competing phases and elements may have used any of our builds. Put on one zero, their energies agreed within 0.13 meV per atom in nine of ten, but about one magnetic run in fifty ended in another state."}, "notes": ["The values leave out spin–orbit coupling."], "structure": {"cell": {"a": 5.719}, "sites": [["Ni", "3c", 0, 0.5, 0.5], ["Ti", "1b", 0.5, 0.5, 0.5], ["Te", "4e", 0.2355, 0.2355, 0.2355]], "relaxed_in": "r²SCAN", "starting_structure": "a calculated one from the Alexandria database"}, "values": {"magnetic_order": "none", "kind_of_order_is_decided_in_this_method": true, "net_moment_μB_per_formula_unit": 0.0}, "ground_state": {"method": "r²SCAN", "program": "dft", "energy_above_hull_meV_per_atom": 93}, "notes_on_the_results": {"notes": ["No lower state came from starting with parallel or opposed spins."]}}